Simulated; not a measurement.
{"material": "AlAs₀.₅P₀.₅/ZnS on GaP₀.₉₃₇₅Sb₀.₀₆₂₅(110)", "family": "junctions between semiconductors of different families", "design": {"substrate": "GaP0.9375Sb0.0625", "face": "110", "first": "AlAs0.5P0.5", "second": "ZnS"}, "junction": "AlAs₀.₅P₀.₅/ZnS on GaP₀.₉₃₇₅Sb₀.₀₆₂₅(110)", "substrate": "GaP0.9375Sb0.0625", "face": "110", "method": "VASP. Each layer is strained to the substrate's lattice and relaxed in r²SCAN+rVV10. Its band edges are HSE06's, plus the shift that spin–orbit coupling gives the valence edge in r²SCAN. A superlattice of the two, relaxed in r²SCAN, lines them up. An alloy's conduction edge is the centre of its lowest unfolded valley. Its valence edge comes from the centre of its cell's three top levels, split again by the standard three-band formula, with its parents' calculated splitting under this strain and the cell's own strength of spin–orbit coupling.", "check_against_measurements": {"summary": "Against 14 measured junctions between families, the barrier for holes missed by 0.38 eV on average and by up to 0.75. Ten have germanium or its tin alloy as one side, six of them from one laboratory, and all ten steps came out too large in size. Only two join a III–V to a II–VI, and both came out about 0.2 eV too small. The other two, with silicon and copper chloride, came out 0.6 eV too small, and silicon-rich layers were left out of these rules after that was seen. Ten were measured on (001), where the offset depends on the interface's make-up, and all were calculated on (110). Barriers for electrons missed by 0.34 on average, their changes were no better than predicting none, and the gaps weren't scored.", "properties": {"barrier for holes": {"bar": "missed, with values 0.38 eV off on average against a bar of 0.34, though its error in a change is 0.17 where predicting no change has 0.49", "least_change_taken_as_resolved": "0.65 eV"}}, "failed": {"barrier for electrons": "an error in a change of 0.34 eV, against a bar of 0.17 and 0.33 for predicting no change"}}, "limits": "The atoms are at rest and the interfaces abrupt. Each layer is taken as coherent and uniform, whether or not it could be grown so. This method's gaps are mostly too small, by up to about 0.3 eV in cubic III–V compounds, 0.5 in cubic II–VI ones and 0.9 in ZnO, so it can close a narrow gap that is really open. Real interfaces between families mix and dope each other, which is left out. Against the centre of the top levels in cells of 256 atoms, in r²SCAN without spin–orbit coupling, an alloy's valence edge was mostly within 0.04 eV, but up to 0.12 too low in alloys of very unlike anions, whose highest, partly localised level lay up to 0.18 above it. The small cell also mixes the valleys, so the conduction edge can lie 0.3 eV above the cell's lowest level, and is then uncertain by about 0.1.", "definition": "A barrier is the step in energy that a carrier meets in passing from the first layer into the second, as the mean of the superlattice's two interfaces. For electrons it is the second layer's conduction edge less the first's, and for holes the first layer's valence edge less the second's.", "barriers_eV": {"HSE06": {"electrons": 0.269, "holes": 0.967}, "HSE06 with spin–orbit coupling": {"electrons": 0.269, "holes": 1.005}}, "alignment_as_calculated": "of type I, with both carriers in the first layer, though its smaller barrier is near enough to zero for the method's error to change the type", "first_layer": {"material": "AlAs0.5P0.5", "cell": "one special quasirandom structure of 32 atoms", "unstrained_a_by_Vegards_law_A": 5.564, "mean_strain_in_plane_percent": -1.56, "strain_along_growth_axis_percent": 0.99, "mean_tensile_stress_in_plane_GPa": -2.8, "mean_bond_lengths_A": {"Al–As": 2.426, "Al–P": 2.36}, "band_gap_eV": {"HSE06": 1.909, "HSE06 with spin–orbit coupling": 1.866}, "HSE06_valleys_above_conduction_edge_eV": {"X": [0.11, 0.11, 0.0], "Δ": [0.28, 0.28, 0.17], "L": [1.42, 1.42, 1.16, 1.16], "Γ": [1.64]}, "splitting_of_top_two_valence_bands_from_its_parents_under_this_strain_eV": 0.101, "small_cells_own_highest_level_above_the_valence_edge_eV": 0.008, "structure_before_relaxing": {"cell_A": [[7.746, 0.0, 0.0], [0.0, 10.954, 0.0], [0.0, 0.0, 7.943]], "symbols": ["Al", "As", "Al", "As", "Al", "As", "Al", "As", "Al", "P", "Al", "As", "Al", "As", "Al", "P", "Al", "P", "Al", "As", "Al", "As", "Al", "P", "Al", "P", "Al", "P", "Al", "P", "Al", "P"], "positions_A": [[0.0, 0.0, 0.993], [0.0, 1.369, 2.979], [1.936, 2.738, 2.979], [1.936, 4.108, 0.993], [0.0, 0.0, 4.965], [0.0, 1.369, 6.951], [1.936, 2.738, 6.951], [1.936, 4.108, 4.965], [0.0, 5.477, 0.993], [0.0, 6.846, 2.979], [1.936, 8.216, 2.979], [1.936, 9.585, 0.993], [0.0, 5.477, 4.965], [0.0, 6.846, 6.951], [1.936, 8.216, 6.951], [1.936, 9.585, 4.965], [3.873, 0.0, 0.993], [3.873, 1.369, 2.979], [5.809, 2.738, 2.979], [5.809, 4.108, 0.993], [3.873, 0.0, 4.965], [3.873, 1.369, 6.951], [5.809, 2.738, 6.951], [5.809, 4.108, 4.965], [3.873, 5.477, 0.993], [3.873, 6.846, 2.979], [5.809, 8.216, 2.979], [5.809, 9.585, 0.993], [3.873, 5.477, 4.965], [3.873, 6.846, 6.951], [5.809, 8.216, 6.951], [5.809, 9.585, 4.965]]}, "structure_after_relaxing": {"cell_A": [[7.746, 0.0, 0.0], [0.0, 10.954, 0.0], [0.0, 0.0, 7.947]], "symbols": ["Al", "As", "Al", "As", "Al", "As", "Al", "As", "Al", "P", "Al", "As", "Al", "As", "Al", "P", "Al", "P", "Al", "As", "Al", "As", "Al", "P", "Al", "P", "Al", "P", "Al", "P", "Al", "P"], "positions_A": [[-0.048, -0.037, 0.995], [-0.014, 1.337, 2.994], [1.984, 2.704, 2.982], [1.952, 4.121, 1.009], [-0.002, -0.082, 4.964], [-0.016, 1.334, 6.938], [1.938, 2.75, 6.952], [1.95, 4.123, 4.952], [-0.003, 5.536, 1.043], [-0.015, 6.863, 2.996], [1.939, 8.183, 3.027], [1.95, 9.549, 1.007], [-0.047, 5.492, 4.918], [-0.014, 6.857, 6.94], [1.984, 8.226, 6.905], [1.952, 9.553, 4.952], [3.92, 0.007, 1.041], [3.889, 1.334, 2.995], [5.763, 2.75, 3.028], [5.795, 4.116, 1.007], [3.876, -0.036, 4.92], [3.888, 1.331, 6.94], [5.806, 2.795, 6.904], [5.793, 4.122, 4.951], [3.876, 5.58, 0.995], [3.887, 6.859, 2.994], [5.805, 8.227, 2.983], [5.793, 9.547, 1.008], [3.918, 5.536, 4.964], [3.889, 6.857, 6.939], [5.763, 8.27, 6.951], [5.795, 9.55, 4.953]]}}, "second_layer": {"material": "ZnS", "cell": "four atoms", "unstrained_a_by_Vegards_law_A": 5.371, "mean_strain_in_plane_percent": 1.97, "strain_along_growth_axis_percent": -1.44, "mean_tensile_stress_in_plane_GPa": 2.8, "mean_bond_lengths_A": {"Zn–S": 2.346}, "band_gap_eV": {"HSE06": 3.144, "HSE06 with spin–orbit coupling": 3.14}, "HSE06_valleys_above_conduction_edge_eV": {"Γ": [-0.0], "X": [1.09, 1.09, 1.09], "L": [1.12, 1.12, 1.38, 1.38], "Δ": [1.23, 1.23, 1.23]}, "r2SCAN_splitting_of_top_two_valence_bands_eV": 0.164, "structure_before_relaxing": {"cell_A": [[3.873, 0.0, 0.0], [0.0, 5.477, 0.0], [0.0, 0.0, 3.754]], "symbols": ["Zn", "S", "Zn", "S"], "positions_A": [[0.0, 0.0, 0.938], [0.0, 1.369, 2.815], [1.936, 2.738, 2.815], [1.936, 4.108, 0.938]]}, "structure_after_relaxing": {"cell_A": [[3.873, 0.0, 0.0], [0.0, 5.477, 0.0], [0.0, 0.0, 3.743]], "symbols": ["Zn", "S", "Zn", "S"], "positions_A": [[-0.0, -0.017, 0.936], [0.0, 1.386, 2.807], [1.936, 2.721, 2.807], [1.936, 4.125, 0.936]]}}, "superlattice_before_relaxing": {"cell_A": [[7.746, 0.0, 0.0], [0.0, 10.954, 0.0], [0.0, 0.0, 30.866]], "symbols": ["Al", "As", "Al", "As", "Al", "As", "Al", "As", "Al", "P", "Al", "As", "Al", "As", "Al", "P", "Al", "P", "Al", "As", "Al", "As", "Al", "P", "Al", "P", "Al", "P", "Al", "P", "Al", "P", "Al", "As", "Al", "As", "Al", "As", "Al", "As", "Al", "P", "Al", "As", "Al", "As", "Al", "P", "Al", "P", "Al", "As", "Al", "As", "Al", "P", "Al", "P", "Al", "P", "Al", "P", "Al", "P", "Zn", "S", "Zn", "S", "Zn", "S", "Zn", "S", "Zn", "S", "Zn", "S", "Zn", "S", "Zn", "S", "Zn", "S", "Zn", "S", "Zn", "S", "Zn", "S", "Zn", "S", "Zn", "S", "Zn", "S", "Zn", "S", "Zn", "S", "Zn", "S", "Zn", "S", "Zn", "S", "Zn", "S", "Zn", "S", "Zn", "S", "Zn", "S", "Zn", "S", "Zn", "S", "Zn", "S", "Zn", "S", "Zn", "S", "Zn", "S", "Zn", "S", "Zn", "S"], "positions_A": [[7.697, 10.917, 0.995], [7.731, 1.337, 2.994], [1.984, 2.704, 2.982], [1.952, 4.121, 1.009], [7.743, 10.872, 4.964], [7.73, 1.334, 6.938], [1.938, 2.75, 6.952], [1.95, 4.123, 4.952], [7.743, 5.536, 1.043], [7.731, 6.863, 2.996], [1.939, 8.183, 3.027], [1.95, 9.549, 1.007], [7.699, 5.492, 4.918], [7.732, 6.857, 6.94], [1.984, 8.226, 6.905], [1.952, 9.553, 4.952], [3.92, 0.007, 1.041], [3.889, 1.334, 2.995], [5.763, 2.75, 3.028], [5.795, 4.116, 1.007], [3.876, 10.918, 4.92], [3.888, 1.331, 6.94], [5.806, 2.795, 6.904], [5.793, 4.122, 4.951], [3.876, 5.58, 0.995], [3.887, 6.859, 2.994], [5.805, 8.227, 2.983], [5.793, 9.547, 1.008], [3.918, 5.536, 4.964], [3.889, 6.857, 6.939], [5.763, 8.27, 6.951], [5.795, 9.55, 4.953], [7.697, 10.917, 8.942], [7.731, 1.337, 10.941], [1.984, 2.704, 10.929], [1.952, 4.121, 8.956], [7.743, 10.872, 12.911], [7.73, 1.334, 14.885], [1.938, 2.75, 14.899], [1.95, 4.123, 12.899], [7.743, 5.536, 8.99], [7.731, 6.863, 10.943], [1.939, 8.183, 10.974], [1.95, 9.549, 8.954], [7.699, 5.492, 12.865], [7.732, 6.857, 14.886], [1.984, 8.226, 14.852], [1.952, 9.553, 12.898], [3.92, 0.007, 8.988], [3.889, 1.334, 10.942], [5.763, 2.75, 10.975], [5.795, 4.116, 8.954], [3.876, 10.918, 12.867], [3.888, 1.331, 14.887], [5.806, 2.795, 14.851], [5.793, 4.122, 12.898], [3.876, 5.58, 8.942], [3.887, 6.859, 10.941], [5.805, 8.227, 10.93], [5.793, 9.547, 8.955], [3.918, 5.536, 12.911], [3.889, 6.857, 14.886], [5.763, 8.27, 14.898], [5.795, 9.55, 12.9], [0.0, 10.937, 16.829], [0.0, 1.386, 18.701], [1.936, 2.721, 18.701], [1.936, 4.125, 16.829], [0.0, 10.937, 20.573], [0.0, 1.386, 22.444], [1.936, 2.721, 22.444], [1.936, 4.125, 20.573], [0.0, 10.937, 24.316], [0.0, 1.386, 26.187], [1.936, 2.721, 26.187], [1.936, 4.125, 24.316], [0.0, 10.937, 28.059], [0.0, 1.386, 29.93], [1.936, 2.721, 29.93], [1.936, 4.125, 28.059], [0.0, 5.46, 16.829], [0.0, 6.863, 18.701], [1.936, 8.198, 18.701], [1.936, 9.602, 16.829], [0.0, 5.46, 20.573], [0.0, 6.863, 22.444], [1.936, 8.198, 22.444], [1.936, 9.602, 20.573], [0.0, 5.46, 24.316], [0.0, 6.863, 26.187], [1.936, 8.198, 26.187], [1.936, 9.602, 24.316], [0.0, 5.46, 28.059], [0.0, 6.863, 29.93], [1.936, 8.198, 29.93], [1.936, 9.602, 28.059], [3.873, 10.937, 16.829], [3.873, 1.386, 18.701], [5.809, 2.721, 18.701], [5.809, 4.125, 16.829], [3.873, 10.937, 20.573], [3.873, 1.386, 22.444], [5.809, 2.721, 22.444], [5.809, 4.125, 20.573], [3.873, 10.937, 24.316], [3.873, 1.386, 26.187], [5.809, 2.721, 26.187], [5.809, 4.125, 24.316], [3.873, 10.937, 28.059], [3.873, 1.386, 29.93], [5.809, 2.721, 29.93], [5.809, 4.125, 28.059], [3.873, 5.46, 16.829], [3.873, 6.863, 18.701], [5.809, 8.198, 18.701], [5.809, 9.602, 16.829], [3.873, 5.46, 20.573], [3.873, 6.863, 22.444], [5.809, 8.198, 22.444], [5.809, 9.602, 20.573], [3.873, 5.46, 24.316], [3.873, 6.863, 26.187], [5.809, 8.198, 26.187], [5.809, 9.602, 24.316], [3.873, 5.46, 28.059], [3.873, 6.863, 29.93], [5.809, 8.198, 29.93], [5.809, 9.602, 28.059]]}, "superlattice_after_relaxing": {"cell_A": [[7.746, 0.0, 0.0], [0.0, 10.954, 0.0], [0.0, 0.0, 30.866]], "symbols": ["Al", "As", "Al", "As", "Al", "As", "Al", "As", "Al", "P", "Al", "As", "Al", "As", "Al", "P", "Al", "P", "Al", "As", "Al", "As", "Al", "P", "Al", "P", "Al", "P", "Al", "P", "Al", "P", "Al", "As", "Al", "As", "Al", "As", "Al", "As", "Al", "P", "Al", "As", "Al", "As", "Al", "P", "Al", "P", "Al", "As", "Al", "As", "Al", "P", "Al", "P", "Al", "P", "Al", "P", "Al", "P", "Zn", "S", "Zn", "S", "Zn", "S", "Zn", "S", "Zn", "S", "Zn", "S", "Zn", "S", "Zn", "S", "Zn", "S", "Zn", "S", "Zn", "S", "Zn", "S", "Zn", "S", "Zn", "S", "Zn", "S", "Zn", "S", "Zn", "S", "Zn", "S", "Zn", "S", "Zn", "S", "Zn", "S", "Zn", "S", "Zn", "S", "Zn", "S", "Zn", "S", "Zn", "S", "Zn", "S", "Zn", "S", "Zn", "S", "Zn", "S", "Zn", "S", "Zn", "S"], "positions_A": [[7.704, 10.986, 1.005], [7.732, 1.432, 2.985], [1.982, 2.804, 3.0], [1.943, 4.173, 1.008], [7.744, 10.965, 4.957], [7.73, 1.43, 6.93], [1.938, 2.846, 6.962], [1.951, 4.22, 4.967], [7.745, 5.586, 1.058], [7.731, 6.959, 2.979], [1.937, 8.287, 3.048], [1.945, 9.627, 1.027], [7.699, 5.588, 4.909], [7.732, 6.953, 6.929], [1.983, 8.322, 6.921], [1.952, 9.647, 4.972], [3.915, 0.063, 1.048], [3.889, 1.43, 2.979], [5.766, 2.85, 3.058], [5.803, 4.172, 1.029], [3.875, 11.012, 4.909], [3.887, 1.428, 6.928], [5.807, 2.89, 6.921], [5.793, 4.221, 4.975], [3.874, 5.597, 1.059], [3.888, 6.958, 2.997], [5.808, 8.334, 3.001], [5.801, 9.633, 1.029], [3.918, 5.635, 4.968], [3.888, 6.955, 6.939], [5.764, 8.364, 6.96], [5.794, 9.646, 4.97], [7.697, 11.013, 8.932], [7.73, 1.43, 10.93], [1.984, 2.795, 10.938], [1.951, 4.215, 8.966], [7.745, 10.978, 12.904], [7.737, 1.411, 14.888], [1.937, 2.813, 14.886], [1.95, 4.218, 12.908], [7.743, 5.631, 8.976], [7.73, 6.962, 10.92], [1.938, 8.28, 10.984], [1.95, 9.647, 8.965], [7.701, 5.591, 12.836], [7.74, 6.911, 14.866], [1.978, 8.28, 14.84], [1.951, 9.648, 12.916], [3.919, 0.103, 8.973], [3.89, 1.428, 10.923], [5.763, 2.844, 10.988], [5.794, 4.211, 8.968], [3.874, 11.021, 12.848], [3.882, 1.411, 14.866], [5.808, 2.846, 14.841], [5.793, 4.218, 12.915], [3.876, 5.674, 8.934], [3.887, 6.959, 10.922], [5.806, 8.326, 10.927], [5.794, 9.646, 8.955], [3.915, 5.638, 12.883], [3.88, 6.92, 14.86], [5.769, 8.291, 14.84], [5.795, 9.648, 12.9], [-0.003, 10.9, 16.776], [0.0, 1.286, 18.702], [1.938, 2.617, 18.677], [1.949, 4.075, 16.818], [-0.0, 10.838, 20.567], [-0.001, 1.279, 22.447], [1.937, 2.621, 22.435], [1.936, 4.018, 20.554], [-0.0, 10.835, 24.325], [0.0, 1.282, 26.204], [1.937, 2.624, 26.191], [1.937, 4.02, 24.312], [-0.002, 10.824, 28.072], [-0.009, 1.305, 29.941], [1.937, 2.696, 29.991], [1.936, 4.023, 28.058], [-0.001, 5.45, 16.765], [0.001, 6.76, 18.707], [1.938, 8.085, 18.673], [1.946, 9.519, 16.8], [-0.0, 5.359, 20.571], [-0.0, 6.759, 22.448], [1.937, 8.1, 22.43], [1.936, 9.495, 20.546], [-0.0, 5.362, 24.328], [0.0, 6.755, 26.213], [1.937, 8.095, 26.19], [1.937, 9.494, 24.311], [-0.002, 5.355, 28.094], [-0.011, 6.81, 29.96], [1.939, 8.183, 29.987], [1.936, 9.5, 28.05], [3.876, 10.921, 16.773], [3.873, 1.287, 18.706], [5.807, 2.617, 18.666], [5.798, 4.074, 16.799], [3.873, 10.836, 20.568], [3.873, 1.279, 22.448], [5.809, 2.624, 22.431], [5.81, 4.018, 20.546], [3.873, 10.838, 24.329], [3.873, 1.28, 26.213], [5.809, 2.622, 26.191], [5.809, 4.02, 24.311], [3.875, 10.823, 28.085], [3.882, 1.305, 29.96], [5.809, 2.712, 29.994], [5.81, 4.024, 28.056], [3.874, 5.499, 16.703], [3.873, 6.757, 18.687], [5.808, 8.082, 18.674], [5.799, 9.519, 16.805], [3.873, 5.358, 20.557], [3.873, 6.757, 22.439], [5.809, 8.102, 22.434], [5.81, 9.494, 20.548], [3.873, 5.364, 24.324], [3.872, 6.754, 26.212], [5.809, 8.094, 26.202], [5.808, 9.492, 24.32], [3.875, 5.351, 28.093], [3.883, 6.81, 29.956], [5.806, 8.225, 30.047], [5.81, 9.496, 28.071]]}, "run_times": ["r²SCAN+rVV10 relaxation of a strained layer in VASP, 2 runs (4 to 32 atoms): 169 to 763 s each on 16 vCPUs (AMD EPYC).", "r²SCAN and HSE06 levels of a strained layer in VASP, 2 runs (4 to 32 atoms): 130 to 433 s each on 16 vCPUs (AMD EPYC).", "r²SCAN levels of a strained layer, without and with spin–orbit coupling, in VASP, 2 runs (4 to 32 atoms): 45 to 266 s each on 16 vCPUs (AMD EPYC).", "r²SCAN relaxation of the superlattice in VASP (128 atoms): 4,198 s on 60 vCPUs (Intel Xeon)."]}